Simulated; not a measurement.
{"formula": "Mg6Ge2Si", "space_group": "Immm", "property": "Seebeck coefficient against doping and temperature", "of": {"carriers": "electrons"}, "method": {"name": "Boltzmann equation at a constant relaxation time, on HSE06's bands with spin–orbit coupling, as our own script fitted them to its levels and r²SCAN's", "program": "The DFT code and BoltzTraP2 26.3.1", "known_error": "In our tests on 16 doped crystals with gaps under 1 eV in r²SCAN, it missed 66 measured coefficients by 20 μV/K in the median, and nine in ten by under 70."}, "notes": ["BoltzTraP2 interpolated the bands from 620 k-points that symmetry leaves distinct, and misses further points near the edges by about 3 meV.", "The undoped values hang on the gap, and the coefficient above all on the assumption that electrons and holes have the same relaxation time. At 300 K they hold only for a perfect crystal, since a real one's defects can outnumber so few carriers.", "Each mass is that of one parabolic band with as many electrons and the same conductivity or Seebeck coefficient. Those are of the electrons alone, and count the undoped crystal's own among them.", "The values without an axis are for grains of all orientations side by side.", "While one sign of carrier conducts, the coefficient depends on how the relaxation time changes with energy, and not on its length. The second set of values has scattering in proportion to the density of states, which in doped crystals missed measurements by more, nearly always falling short, and sometimes had the wrong sign.", "Doping only moves the Fermi level in the static crystal's bands, which is crude at 10²¹ per cm³. Phonon drag and polarons are left out, and whether the crystal can be so doped or so heated isn't calculated."], "caution": "Some of these results are doubtful; see the notes after them.", "values": {"net_doping_per_cm3": [1e+18, 1e+19, 1e+20, 1e+21], "seebeck_coefficient_microvolt_per_K": {"300 K": [-418, -228, -84, -31], "600 K": [-366, -325, -157, -64], "900 K": [-84, -275, -213, -95]}, "seebeck_coefficient_with_scattering_by_density_of_states_microvolt_per_K": {"300 K": [-357, -173, -44, -10], "600 K": [-389, -259, -95, -26], "900 K": [-221, -266, -139, -42]}, "seebeck_coefficient_by_axis_microvolt_per_K": {"a": {"300 K": [-420, -228, -83, -36], "600 K": [-367, -325, -157, -70], "900 K": [-87, -277, -215, -100]}, "b": {"300 K": [-414, -225, -84, -35], "600 K": [-366, -324, -157, -68], "900 K": [-86, -276, -215, -98]}, "c": {"300 K": [-421, -230, -85, -22], "600 K": [-364, -326, -156, -54], "900 K": [-79, -271, -209, -85]}}, "conductivity_over_relaxation_time_1e18_per_ohm_m_s": {"300 K": [0.11, 1.1, 9.4, 80], "600 K": [0.14, 0.98, 9.1, 80], "900 K": [0.8, 1.2, 8.9, 80]}, "conductivity_over_relaxation_time_by_axis_1e18_per_ohm_m_s": {"a": {"300 K": [0.11, 1.0, 9.3, 81], "600 K": [0.13, 0.96, 9.0, 82], "900 K": [0.79, 1.2, 8.8, 83]}, "b": {"300 K": [0.11, 1.1, 9.6, 84], "600 K": [0.14, 1.0, 9.2, 84], "900 K": [0.81, 1.3, 9.0, 85]}, "c": {"300 K": [0.1, 1.0, 9.5, 74], "600 K": [0.14, 0.97, 9.2, 73], "900 K": [0.8, 1.2, 8.8, 73]}}, "undoped_seebeck_coefficient_microvolt_per_K": {"300 K": -199, "600 K": -76, "900 K": -46}, "undoped_seebeck_coefficient_with_scattering_by_density_of_states_microvolt_per_K": {"300 K": -525, "600 K": -295, "900 K": -205}, "undoped_seebeck_coefficient_by_axis_microvolt_per_K": {"a": {"300 K": -193, "600 K": -79, "900 K": -48}, "b": {"300 K": -226, "600 K": -79, "900 K": -48}, "c": {"300 K": -178, "600 K": -69, "900 K": -41}}, "undoped_conductivity_over_relaxation_time_1e18_per_ohm_m_s": {"300 K": 0.00029, "600 K": 0.087, "900 K": 0.78}, "undoped_conductivity_over_relaxation_time_by_axis_1e18_per_ohm_m_s": {"a": {"300 K": 0.00028, "600 K": 0.086, "900 K": 0.77}, "b": {"300 K": 0.00029, "600 K": 0.089, "900 K": 0.79}, "c": {"300 K": 0.00028, "600 K": 0.088, "900 K": 0.78}}, "undoped_carriers_of_each_sign_per_cm3": {"300 K": 1600000000000000.0, "600 K": 5.3e+17, "900 K": 5e+18}, "fermi_level_above_the_conduction_band_bottom_eV": {"300 K": [-0.06, 0.01, 0.13, 0.44], "600 K": [-0.17, -0.06, 0.1, 0.43], "900 K": [-0.19, -0.13, 0.06, 0.42]}, "conductivity_mass_in_electron_masses": {"300 K": [0.26, 0.27, 0.3, 0.35], "600 K": [0.29, 0.29, 0.31, 0.35], "900 K": [0.31, 0.31, 0.32, 0.35]}, "seebeck_mass_in_electron_masses": {"300 K": [0.56, 0.56, 0.64, 1.0], "600 K": [0.63, 0.63, 0.7, 1.1], "900 K": [0.72, 0.73, 0.78, 1.1]}, "highest_power_factor_over_relaxation_time_1e10_W_per_m_K2_s": {"300 K": 7.8, "600 K": 33, "900 K": 72}, "doping_at_that_power_factor_per_cm3": {"300 K": 1e+21, "600 K": 1e+21, "900 K": 1e+21}, "seebeck_coefficient_at_that_power_factor_microvolt_per_K": {"300 K": -31, "600 K": -64, "900 K": -95}, "with_a_coefficient_of_at_least_100_microvolt_per_K": {"highest_power_factor_over_relaxation_time_1e10_W_per_m_K2_s": {"300 K": 6.9, "600 K": 27, "900 K": 69}, "doping_at_that_power_factor_per_cm3": {"300 K": 5e+19, "600 K": 3e+20, "900 K": 9e+20}, "seebeck_coefficient_at_that_power_factor_microvolt_per_K": {"300 K": -119, "600 K": -102, "900 K": -100}}, "gap_of_these_bands_eV": 0.47}, "structure": {"cell": {"a": 4.495, "b": 6.357, "c": 13.485}, "sites": [["Mg", "4g", 0, 0.2509, 0], ["Mg", "8l", 0, 0.2495, 0.3338], ["Ge", "4i", 0, 0, 0.1667], ["Si", "2c", 0.5, 0.5, 0]], "relaxed_in": "r²SCAN", "starting_structure": "a calculated one from the Materials Project"}, "ground_state": {"method": "r²SCAN", "program": "dft", "energy_above_hull_meV_per_atom": 0, "magnetic_order": "none"}, "notes_on_the_results": {"notes": ["The bands are r²SCAN's, corrected by a fit to HSE06's own levels at 41 k-points. Near the edges the fit misses a point that is left out of it by about 6 meV, on average.", "The bands have a gap of 0.47 eV, against a gap of 0.39 eV in r²SCAN with spin–orbit coupling. HSE06 was made self-consistent on a thin k-mesh, which can widen a narrow gap by about 0.05 eV.", "Within 0.3 eV of their bottom, the conduction bands have minima at the zone-boundary point k = (0.5, 0, 0.5) (2 valleys) and at the zone-boundary point k = (0, 0, 1) (one valley, 0.01 eV higher). Here k is in the reciprocal axes of the conventional cell. Valleys with a barrier of under 15 meV between them count as one.", "The undoped crystal's own electrons and holes change the coefficient by 10 μV/K or more up to 10¹⁸ per cm³ at 600 K and up to 10¹⁹ at 900 K, and the second set's often at heavier doping and lower temperature too. Those values hang on the gap, and on giving electrons and holes the same relaxation time.", "The highest power factor is sought among the dopings of 10¹⁷ to 10²¹ per cm³ that give the coefficient the carriers' own sign, and leave the Fermi level within 0.5 eV of the gap. At 300, 600 and 900 K it is still rising at one of those limits. At 300, 600 and 900 K its coefficient is under 100 μV/K in size, so the carriers' own conduction of heat would leave a poor thermoelectric.", "The remaining notes are on the crystal's structure and ground state.", "In r²SCAN, a gap as narrow as this crystal's is often half the real one, or less."]}, "run_times": {"this_property": ["r²SCAN+SOC single point with band energies, 9 runs (9 atoms, 120 k-points): from 9 s (bands at 11 k-points) to 28 s (bands at 121 k-points) on 16 vCPUs (AMD EPYC), summing to 2.8 min.", "Gaussian-process model of a hybrid's correction to the bands, 3 runs: 1 to 2 s each on 4 vCPUs (AMD EPYC), summing to 4 s.", "HSE06+SOC single point with band energies, 2 runs (9 atoms, 32 k-points, light settings): 58 s (bands at 12 k-points) and 65 s (bands at 18 k-points) on 16 vCPUs (AMD EPYC).", "BoltzTraP2, band interpolation and Boltzmann transport (9 atoms, 9 bands, 620 irreducible k-points): 15 s on 4 vCPUs (AMD EPYC).", "BoltzTraP2, band interpolation and search for valleys (9 atoms, 9 bands, 620 irreducible k-points): 12 s on 4 vCPUs (AMD EPYC).", "Together these used 80 vCPU-minutes."]}}